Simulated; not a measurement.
{"material": "Ca2Os3B5", "space_group": "C2 (5)", "method": "Plane-wave PAW DFT in our DFT code, on a perfect, fully ordered crystal, which may really be disordered, or stable only at another pressure or temperature. The main method, r²SCAN, relaxed it at 0 K within its space group, and searched its primitive cell for a lower electronic or magnetic state. Its Fermi surface is in r²SCAN, PBEsol, LAK (the meta-GGA of Lebeda, Aschebrock and Kümmel), HSE06 and r²SCAN with spin–orbit coupling, all from that structure and any moments, with no further search. Spin–orbit coupling is left out unless it's named. The interpolated bands were cut into sheets at a row of energies, for a thermal mean at 295 K, and Chambers's formula was summed over the electrons' semiclassical orbits on them, without magnetic breakdown. Except in any section on phonons, the scattering isn't calculated. Every state is assumed to have either the same mean free path λ or the same relaxation time, whose size then cancels from the weak-field Hall coefficient.", "definitions": "The Hall tensor R is that of E = (R B) × J, and is negative for electrons. Its mean is a third of its trace. The Hall density is 1/|eR|, from that mean, and counts the carriers only for a single round pocket. ρλ is the resistivity times an equal path, and its mean is that of the mean conductivity. The Hall mobility is the size of the mean R over the mean resistivity, so in an anisotropic metal it mixes directions. It's left out where the anisotropy is extreme, or puts it above the mobility for every choice of axes. The ballistic conductance is per area of the named plane. x lies along a, y in the plane of a and b, and z at right angles to both.", "tests": "Our tests, as shares of a Hall tensor's largest component (or of 0.5e-10 m³/C, if that is more), for assumed scattering: in the main method, finer meshes and sheets moved about 4,000 metals' tensors at 0 K by a median 0.3%, about one in 100 by over 10%, and the worst by 56%. Our own sum over the triangles stands in for the orbits where the usual sheets failed, where ρλ differs over tenfold between directions, or where the tensors at 0 and 295 K lie very far apart. In PBEsol, VASP with BoltzTraP2 repeated 131 cells of up to 8 atoms within a median 2.5% for equal paths and 5% for equal times, though a tenth were over about 20% off, and the worst 73%. The finer settings moved the mean transverse magnetoresistance at 100 T nm by a median 0.3% of itself and up to 20%, where it's over 0.001%. HSE06's k-mesh is twice as coarse as the others', and neither it nor the phonons' meshes were tested.", "lab_check": "Our Hall coefficients missed their lab check, which was fixed beforehand for equal paths. In 15 nonmagnetic compounds at room temperature, two of them silicides and none an aluminide, the main method's differed from the measured ones by a median 59%, with one sign wrong, and 5 of 14 elements' signs were wrong too. For equal times the compounds' differed by 57%, with no sign wrong. With the phonons' own scattering they differed by 39%, with no sign wrong, in the 14 that gave a value. Most of the measurements are of films or were read off figures, and three doubtful ones were left out. Other studies of three of our worst misses, which we looked for only afterwards, differ from those used by up to tenfold and lie nearer to ours, so these figures may overstate our errors up to twofold.", "doubts": ["Some of these results are doubtful; see the notes after them."], "with_the_phonons'_scattering": "Its phonons weren't calculated, so its stability is unchecked too.", "Hall_coefficient_at_295_K_for_assumed_scattering_1e-10_m3_C": {"r²SCAN": {"equal_mean_free_paths": {"xx": 2.07, "xz": 2.15, "yy": -0.33, "zx": 0.911, "zz": -3.2, "mean": -0.484}, "equal_relaxation_times": {"xx": 2.97, "xz": 1.98, "yy": -2.23, "zx": 0.667, "zz": -0.217, "mean": 0.175}}, "PBEsol": {"equal_mean_free_paths": {"xx": 2.56, "xz": 2.28, "yy": 0.319, "zx": 0.847, "zz": -3.12, "mean": -0.082}, "equal_relaxation_times": {"xx": 3.15, "xz": 2.1, "yy": -2.28, "zx": 0.644, "zz": -0.386, "mean": 0.16}}, "LAK": {"equal_mean_free_paths": {"xx": 3.05, "xz": 1.99, "yy": -0.869, "zx": 0.942, "zz": -3.17, "mean": -0.331}, "equal_relaxation_times": {"xx": 3.71, "xz": 2.11, "yy": -2.46, "zx": 0.757, "zz": -0.357, "mean": 0.296}}, "HSE06": {"equal_mean_free_paths": {"xx": 1.56, "xz": 1.97, "yy": -0.878, "zx": 0.781, "zz": -3.87, "mean": -1.06}, "equal_relaxation_times": {"xx": 3.43, "xz": 1.67, "yy": -1.47, "zx": 0.424, "zz": -0.461, "mean": 0.5}}, "r²SCAN with spin–orbit coupling": {"equal_mean_free_paths": {"xx": 4.28, "xz": 2.01, "yy": -0.796, "zx": 0.519, "zz": -2.72, "mean": 0.254}, "equal_relaxation_times": {"xx": 4.75, "xz": 1.88, "yy": -2.09, "zx": 0.399, "zz": 0.17, "mean": 0.943}}}, "its_mean_for_equal_paths": {"sign": "The methods disagree on its sign.", "range_across_methods_1e-10_m3_C": 1.31, "as_percent_of_their_mean_size": 300.0, "equal_times_give_the_opposite_sign_in": ["r²SCAN", "PBEsol", "LAK", "HSE06"]}, "by_band_in_r²SCAN_for_equal_paths": {"about": "The bands near the Fermi level, upwards in energy, but for those with next to no part. Two that a screw axis sticks together on a face of the zone count as one.", "bands": [{"percent_of_the_conductivity": 0.1, "part_of_the_mean_Hall_coefficient_1e-10_m3_C": 0.05}, {"percent_of_the_conductivity": 99.9, "part_of_the_mean_Hall_coefficient_1e-10_m3_C": -0.534}]}, "magnetoresistance": {"about": "The rise of the resistivity in a field, in % and to no finer than 0.001, for equal paths. It depends only on the field times the path. A mean is over fields and currents along x, y and z. These values have no lab check.", "transverse_mean": {"r²SCAN": {"100 T nm": 0.66, "1000 T nm": 23.0}, "PBEsol": {"100 T nm": 0.65, "1000 T nm": 23.0}, "LAK": {"100 T nm": 0.68, "1000 T nm": 22.0}, "HSE06": {"100 T nm": 0.67, "1000 T nm": 23.0}, "r²SCAN with spin–orbit coupling": {"100 T nm": 0.85, "1000 T nm": 24.0}}, "longitudinal_mean": {"r²SCAN": {"100 T nm": 0.6, "1000 T nm": 26.0}, "PBEsol": {"100 T nm": 0.61, "1000 T nm": 26.0}, "LAK": {"100 T nm": 0.59, "1000 T nm": 24.0}, "HSE06": {"100 T nm": 0.58, "1000 T nm": 25.0}, "r²SCAN with spin–orbit coupling": {"100 T nm": 0.69, "1000 T nm": 25.0}}, "in_r²SCAN_at_100_T_nm": {"field along x": {"current along x": 0.53, "current along y": 0.58, "current along z": 0.77}, "field along y": {"current along x": 0.41, "current along y": 0.47, "current along z": 0.65}, "field along z": {"current along x": 0.71, "current along y": 0.83, "current along z": 0.81}}}, "Fermi_surface": {"r²SCAN": {"rho_lambda_1e-16_ohm_m2": {"xx": 24.2, "xz": 3.46, "yy": 20.9, "zx": 3.46, "zz": 37.0, "mean": 25.6}, "mean_speed_1e5_m_s": 3.55, "ballistic_conductance_1e15_S_m2": {"(001)": 0.24, "(100)": 0.265, "(010)": 0.338, "(110)": 0.33, "(101)": 0.242, "(011)": 0.302, "(111)": 0.286}}, "PBEsol": {"rho_lambda_1e-16_ohm_m2": {"xx": 23.8, "xz": 4.12, "yy": 21.5, "zx": 4.12, "zz": 36.5, "mean": 25.6}, "mean_speed_1e5_m_s": 3.32, "ballistic_conductance_1e15_S_m2": {"(001)": 0.243, "(100)": 0.265, "(010)": 0.332, "(110)": 0.326, "(101)": 0.242, "(011)": 0.299, "(111)": 0.283}}, "LAK": {"rho_lambda_1e-16_ohm_m2": {"xx": 24.2, "xz": 2.32, "yy": 20.6, "zx": 2.32, "zz": 35.8, "mean": 25.4}, "mean_speed_1e5_m_s": 3.59, "ballistic_conductance_1e15_S_m2": {"(001)": 0.243, "(100)": 0.271, "(010)": 0.343, "(110)": 0.335, "(101)": 0.25, "(011)": 0.307, "(111)": 0.292}}, "HSE06": {"rho_lambda_1e-16_ohm_m2": {"xx": 25.1, "xz": 3.67, "yy": 21.2, "zx": 3.67, "zz": 37.5, "mean": 26.2}, "mean_speed_1e5_m_s": 4.07, "ballistic_conductance_1e15_S_m2": {"(001)": 0.236, "(100)": 0.258, "(010)": 0.333, "(110)": 0.325, "(101)": 0.239, "(011)": 0.296, "(111)": 0.28}}, "r²SCAN with spin–orbit coupling": {"rho_lambda_1e-16_ohm_m2": {"xx": 24.8, "xz": 4.47, "yy": 22.6, "zx": 4.47, "zz": 35.8, "mean": 26.3}, "mean_speed_1e5_m_s": 3.42, "ballistic_conductance_1e15_S_m2": {"(001)": 0.24, "(100)": 0.258, "(010)": 0.319, "(110)": 0.312, "(101)": 0.239, "(011)": 0.29, "(111)": 0.274}}}, "at_0_K": {"Hall_coefficient_1e-10_m3_C": {"r²SCAN": {"equal_mean_free_paths": {"xx": 2.22, "xz": 1.94, "yy": -1.09, "zx": 0.85, "zz": -2.95, "mean": -0.605}, "equal_relaxation_times": {"xx": 2.93, "xz": 2.08, "yy": -2.17, "zx": 0.734, "zz": -0.408, "mean": 0.115}}}, "largest_change_of_a_component_with_finer_meshes_and_sheets_in_r²SCAN": {"equal_mean_free_paths": {"1e-10_m3_C": 0.008, "percent_of_the_largest_component": 0.3}, "equal_relaxation_times": {"1e-10_m3_C": 0.002, "percent_of_the_largest_component": 0.1}}}, "copper_calculated_likewise": {"Hall_coefficient_at_295_K_1e-10_m3_C": {"with_the_phonons'_scattering": {"r²SCAN": -0.399, "PBEsol": -0.389, "RPBE": -0.477}, "equal_mean_free_paths": {"r²SCAN": -0.357, "PBEsol": -0.358, "LAK": -0.35, "HSE06": -0.375}, "equal_relaxation_times": {"r²SCAN": -0.452, "PBEsol": -0.453, "LAK": -0.444, "HSE06": -0.472}}, "transverse_magnetoresistance_at_100_T_nm_percent": {"r²SCAN": 0.027, "PBEsol": 0.027, "LAK": 0.027, "HSE06": 0.028}}, "structure_in_r²SCAN": {"conventional_cell": {"lengths_A": [10.4583, 4.0535, 7.9848], "angles_deg": [90.0, 124.37, 90.0]}, "primitive_vectors_A": [[5.2292, -2.0268, 0.0], [5.2292, 2.0268, 0.0], [-4.508, 0.0, 6.5906]], "fractional_sites": [["Ca", 0.159, 0.1589, 0.7605], ["Ca", 0.8411, 0.841, 0.2395], ["Os", 0.7781, 0.2219, 0.0], ["Os", 0.6459, 0.6215, 0.4028], ["Os", 0.3785, 0.3541, 0.5972], ["B", 0.5018, 0.4982, 0.5], ["B", 0.302, 0.7561, 0.1203], ["B", 0.2439, 0.698, 0.8797], ["B", 0.1405, 0.1526, 0.3111], ["B", 0.8474, 0.8595, 0.6889]]}, "notes_on_the_results": {"doubts": ["The mean Hall coefficient's sign depends on the scattering: r²SCAN's for equal paths is the opposite of that for equal times, and so may be wrong."]}, "run_times": ["r²SCAN relaxation of the crystal, with a search for lower electronic states, in our DFT code (10 atoms): 646 s on 32 vCPUs (Intel Xeon).", "r²SCAN Fermi sheets at 295 K, with their orbits in a magnetic field, in our DFT code (10 atoms): 113 s on 16 vCPUs (Intel Xeon).", "r²SCAN Fermi sheets at 0 K, with their orbits in a magnetic field, in our DFT code, 2 runs (10 atoms): 167 s each on 16 vCPUs (AMD EPYC, Intel Xeon).", "PBEsol Fermi sheets at 295 K, with their orbits in a magnetic field, in our DFT code (10 atoms): 97 s on 16 vCPUs (AMD EPYC).", "LAK Fermi sheets at 295 K, with their orbits in a magnetic field, in our DFT code (10 atoms): 119 s on 16 vCPUs (Intel Xeon).", "HSE06 Fermi sheets at 295 K, with their orbits in a magnetic field, in our DFT code (10 atoms): 466 s on 16 vCPUs (Intel Xeon).", "r²SCAN with spin–orbit coupling Fermi sheets at 295 K, with their orbits in a magnetic field, in our DFT code (10 atoms): 999 s on 16 vCPUs (Intel Xeon)."]}